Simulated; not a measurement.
{"formula": "NaAg2CuCl5", "space_group": "Cmc2_1", "property": "magnetic ground state among collinear orders", "method": {"name": "r²SCAN+U+rVV10 (U = 3 eV on Cu)", "program": "dft", "known_error": "It can choose the wrong order, or give one to a crystal that really has none, and on three antiferromagnets of divalent Cu in our tests, r²SCAN with a U made the strongest coupling 1.3 to 1.9 times the measured one. Its competing phases and elements may have used any of our builds. Put on one zero, their energies agreed within 0.13 meV per atom in nine of ten, but about one magnetic run in fifty ended in another state."}, "notes": ["The moments are spins alone, and a site's is that within a sphere whose radius is about 0.4 of its atom's shortest bond.", "A label such as Ag1 counts that element's sites, in the structure's order."], "caution": "Some of these results are doubtful; see the notes after them.", "values": {"magnetic_order": "ferromagnetic", "kind_of_order_is_decided_in_this_method": false, "net_moment_μB_per_formula_unit": 1.0, "magnetisation_T": 0.056, "site_moments_μB": {"Ag1": 0.05, "Ag2": 0.06, "Cu": 0.48, "Cl1": 0.11, "Cl3": 0.04, "Cl4": 0.06, "Cl5": 0.1}, "spin_polarisation_at_fermi_level_percent": -84, "whole_band_gap_of_the_insulating_spin_eV": 2.77, "list_of_orders": [{"order": "spins opposed in none of the Cu–Cu pairs at 3.81 Å, none at 5.92 Å and all at 9.76 Å", "energy_meV_per_magnetic_atom": 0.0}, {"order": "parallel spins", "energy_meV_per_magnetic_atom": 0}, {"order": "spins opposed in none of the Cu–Cu pairs at 3.81 Å, all at 5.92 Å and all at 9.76 Å", "energy_meV_per_magnetic_atom": 2.5}, {"order": "spins opposed in half of the Cu–Cu pairs at 3.81 Å, none at 5.92 Å and 1/4 at 9.76 Å", "energy_meV_per_magnetic_atom": 9.6}, {"order": "spins opposed in all of the Cu–Cu pairs at 3.81 Å, all at 5.92 Å and half at 9.76 Å", "energy_meV_per_magnetic_atom": 15.9}]}, "structure": {"cell": {"a": 3.815, "b": 19.948, "c": 11.034}, "sites": [["Na", "4a", 0, 0.1951, 0], ["Ag", "4a", 0, 0.1241, 0.3159], ["Ag", "4a", 0, 0.1749, 0.6508], ["Cu", "4a", 0, 0.446, 0.3821], ["Cl", "4a", 0, 0.0486, -0.0087], ["Cl", "4a", 0, 0.3058, 0.6715], ["Cl", "4a", 0, 0.3369, 0.9882], ["Cl", "4a", 0, 0.3359, 0.3239], ["Cl", "4a", 0, 0.4662, 0.7634]], "relaxed_in": "r²SCAN+U+rVV10 (U = 3 eV on Cu)", "starting_structure": "a calculated one from the Alexandria database"}, "ground_state": {"method": "r²SCAN+U+rVV10", "program": "dft", "energy_above_hull_meV_per_atom": 97}, "notes_on_the_results": {"notes": ["By their coarse meshes of k-points, the list's energies can be several meV off.", "The polarisation is averaged over about 0.1 eV, and is negative since it favours the minority spin.", "The magnetic order is undecided, since the lowest states are too close to rank with confidence. One of them has opposed spins and no net moment, and the values are for another.", "This is the lowest state found from 14 collinear starts. The list's distances and energies, per Cu, are from rougher runs with fewer k-points, on the structure relaxed from parallel spins. With the full k-points, and relaxed only where that promised a gain, the best other state lies within 0.1 meV per Cu of it. The list leaves out further states, from +16.8 up.", "The electrons with a U may settle in several states, and this is the lowest that a search found in this cell.", "It is a half-metal, with its gap in the majority spin. The polarisation's average reaches an edge of that gap, so the polarisation isn't a half-metal's 100% in the other spin, and the crystal may only be near one.", "The crystal comes out as a metal with its U, which suits insulators: a U favours moments, and an order of charges or orbitals that would open a gap can be missed."]}}